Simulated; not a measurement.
{"formula": "NdCuOTe", "space_group": "P4/nmm", "property": "effective masses", "method": {"name": "r²SCAN without spin–orbit coupling or phonons, as the bare bands' conductivity masses, averaged over each edge's carriers at 300 K", "program": "Our DFT code and BoltzTraP2 26.3.1", "known_error": "We have no test with 4f electrons in the core, and in our tests against HSE06 with spin–orbit coupling, r²SCAN's mean masses were 8% off for the electrons of 12 semiconductors and 13% off for the holes of nine, which were mostly too light."}, "notes": ["A carrier's mass is the harmonic mean over directions.", "The distance to the next band is the least at one k-point, among the states within 0.1 eV of the edge.", "Spin–orbit coupling on its heavy atoms can change the masses markedly.", "Real 4f levels, which are left out, can lie within the gap, and then take the place of a band edge.", "Coordinates of k are in the reciprocal axes of the conventional cell.", "The remaining notes are on the crystal's structure and ground state.", "Nd is calculated as trivalent, with its 4f electrons held in the core, so their moment and levels are left out. Its PAW file is pslibrary's, regenerated with an added f projector that was set by agreement with VASP.", "r²SCAN puts Cu's and Ag's filled d levels too high, so such a compound's gap is typically 0.6 to 1.1 eV too narrow, and can close.", "With spin–orbit coupling a gap in r²SCAN is usually too narrow, so it needn't be nearer the real one than the gap without.", "The ground state's values with spin–orbit coupling are our DFT code's without it, plus the changes that VASP finds in r²SCAN, since our DFT code can't add it with our PAW files that hold 4f electrons in the core."], "caution": "Some of these results are doubtful; see the notes after them.", "values": {"electron_mass_mₑ": 0.89, "electron_masses_by_direction_mₑ": {"in the ab plane": 1.1, "along c": 0.65}, "electron_density_of_states_mass_mₑ": 3.7, "effective_density_of_conduction_states_at_300_K_per_cm3": 1.8e+20, "conduction_bottom_at": "near k = (0.39, 0.39, 0.05)", "distance_to_the_next_conduction_band_eV": 0.0, "hole_mass_mₑ": 0.6, "hole_masses_by_direction_mₑ": {"in the ab plane": 0.43, "along c": 2.8}, "hole_density_of_states_mass_mₑ": 2.2, "effective_density_of_valence_states_at_300_K_per_cm3": 8e+19, "valence_top_at": "Γ", "distance_to_the_next_valence_band_eV": 0.0}, "structure": {"origin_choice": 2, "cell": {"a": 4.111, "c": 9.396}, "sites": [["Nd", "2c", 0.25, 0.25, 0.3771], ["Cu", "2a", 0.75, 0.25, 0], ["O", "2b", 0.75, 0.25, 0.5], ["Te", "2c", 0.25, 0.25, 0.8223]], "relaxed_in": "r²SCAN", "starting_structure": "a calculated one from the Materials Project"}, "ground_state": {"method": "r²SCAN", "program": "our DFT code", "energy_above_hull_meV_per_atom": 23, "magnetic_order_without_4f_moments": "none"}, "notes_on_the_results": {"notes": ["Two bands meet at the valence top.", "A check of the slopes at some points suggests that the interpolation makes the holes about 7% too light.", "The remaining notes are on the crystal's structure and ground state.", "The ground state's band edges weren't searched for again with spin–orbit coupling, so its gap with that may be too wide."]}, "run_times": {"this_property": ["Our DFT code, r²SCAN single point with band energies, 2 runs (8 atoms, 64 k-points): 6 s (bands at 2 k-points) and 8 s (bands at 40 k-points) on 4 vCPUs (AMD EPYC).", "Our DFT code, r²SCAN single point with band energies, 5 runs (8 atoms, 64 k-points): from 7 s (bands at 249 k-points) to 11 s (bands at 320 k-points) on 16 vCPUs (AMD EPYC), summing to 45 s.", "BoltzTraP2, band interpolation and Boltzmann transport (8 atoms, 6 bands, 714 irreducible k-points): 21 s on 4 vCPUs (AMD EPYC).", "Together these used 14 vCPU-minutes."]}}